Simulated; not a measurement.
{"formula": "Cs2AgBiI6", "space_group": "Fm-3m", "property": "refractive index and optical absorption", "method": {"name": "r²SCAN with spin–orbit coupling, by independent particles, with the shift that would give HSE06's gap without the coupling, and without excitons, local fields or phonons", "program": "dft", "known_error": "In our tests it missed 15 measured gaps of compounds of Tl, Pb or Bi by 0.4 eV on average, mostly too low, and eight refractive indices were 4% too high."}, "notes": ["Each transition is smeared by 0.1 eV, which limits how well an onset is placed.", "The remaining notes are on the crystal's structure and ground state.", "r²SCAN+rVV10 puts Cu's and Ag's filled d levels too high, so such a compound's gap is typically 1 to 2 eV too narrow, and can close.", "With spin–orbit coupling a gap in r²SCAN+rVV10 is usually too narrow, so it needn't be nearer the real one than the gap without."], "caution": "Some of these results are doubtful; see the notes after them.", "structure": {"cell": {"a": 12.014}, "sites": [["Cs", "8c", 0.25, 0.25, 0.25], ["Ag", "4a", 0, 0, 0], ["Bi", "4b", 0.5, 0.5, 0.5], ["I", "24e", 0.2459, 0, 0]], "relaxed_in": "r²SCAN+rVV10", "starting_structure": "a calculated one from the Materials Project"}, "values": {"refractive_index_at_long_wavelengths": 2.55, "electronic_permittivity": 6.52, "refractive_index_at_589_nm": 4.23, "abbe_number": null, "onset_of_direct_absorption_at_1_per_μm_eV": 1.87, "onset_above_band_gap_eV": 0.72, "onset_of_direct_absorption_at_10_per_μm_eV": 2.04, "direct_absorption_at_589_nm_per_μm": 22, "efficiency_of_an_ideal_solar_cell_0.5_μm_thick_by_direct_absorption_percent": 13.5}, "ground_state": {"method": "r²SCAN+rVV10", "program": "dft", "energy_above_hull_meV_per_atom": 14, "magnetic_order": "none"}, "notes_on_the_results": {"notes": ["Every transition is moved up by 0.44 eV, which without the coupling would make the least direct gap 2.39 eV, as in HSE06. The coupling narrows r²SCAN's least direct gap by 0.53 eV, to 1.42 eV, which the shift makes 1.86 eV. It narrows r²SCAN's band gap by 0.23 eV, and the same change turns the 1.38 eV in HSE06 into 1.16 eV.", "Up to 9 eV, the mean ε₂, smoothed by 0.1 eV, has peaks of 12 at 2.2 eV, 6.0 at 3.6 eV and 5.6 at 7.1 eV.", "Light of 589 nm lies above the direct gap, so the index there is the real part of a complex one, which we haven't tested and which can change fast with the wavelength. The index doesn't rise from 656 nm to 486, where it is 3.49 and 2.40, so it has no Abbe number.", "Sunlight (AM1.5G) offers 42.1 mA/cm² above the band gap of 1.16 eV, of which a film 500 nm thick on a mirror, with no reflection at its front, absorbs 17.5 by direct transitions. With only the radiative loss of a perfect absorber with that gap, a film's efficiency would be 13.5%. With so indirect a gap a real film also absorbs with a phonon's help, as silicon does, and could be far more efficient.", "Without the coupling, by the same functional and shift, absorption would reach 1 per μm at 2.39 eV, which is 1.01 eV above its band gap of 1.38 eV; the index at 589 nm would be 2.91; a film's efficiency would be 7.3%."]}, "run_times": {"this_property": ["r²SCAN single point, 2 runs (10 atoms): 9 s (3×3×3 k-mesh) and 13 s (5×5×5 k-mesh) on 4 vCPUs (Intel Xeon).", "r²SCAN single point with band energies, 3 runs (10 atoms, 3×3×3 k-mesh): from 25 s (bands at 21 k-points) to 26 s (bands at 22 k-points) on 4 vCPUs (Intel Xeon), summing to 76 s.", "HSE06 single point (10 atoms, 4×4×4 k-mesh): 20 s on 16 vCPUs (Intel Xeon).", "r²SCAN+SOC single point with band energies (10 atoms, 3×3×3 k-mesh, with a search for the band edges over many further k-points): 10 s on 16 vCPUs (Intel Xeon).", "r²SCAN+SOC single point with independent-particle optics (10 atoms, 5×5×5 k-mesh, 20×20×20 k-mesh for the optics, 298 bands): 15 min on 16 vCPUs (Intel Xeon).", "r²SCAN single point with independent-particle optics (10 atoms, 5×5×5 k-mesh, 20×20×20 k-mesh for the optics, 149 bands): 1.7 min on 16 vCPUs (Intel Xeon).", "r²SCAN single point with independent-particle optics (10 atoms, 4×4×4 k-mesh, 149 bands, k·p interpolation between the k-points): 67 s on 4 vCPUs (Intel Xeon).", "Together these used 4.8 vCPU-hours."]}}